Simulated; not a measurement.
{"formula": "Gd3CuO6", "space_group": "P-1", "property": "phonon spectrum", "method": {"name": "harmonic phonons by finite displacements in r²SCAN", "program": "Our DFT code for the forces and phonopy 4.13 for the interpolation, with our own scripts for the force constants and sums", "known_error": "In our tests of r²SCAN, 11 of 136 crystals with a measured structure had an imaginary mode, and in 7 crystals whose lowest mode was at 20i to 73i cm⁻¹, VASP's lay within 9 cm⁻¹ of it."}, "notes": ["The force constants are from frozen waves at 12 distinct wavevectors, on a superlattice that is at least 10 Å across.", "The LO–TO splitting is from Born charges and ε∞ found by perturbation theory in our DFT code with PBEsol, on the crystal as relaxed in PBEsol, so the longitudinal modes and the highest frequency are less sure than the rest.", "The optical frequencies at Γ are without the shift of the longitudinal modes.", "The zone's boundary is listed only where a wave doubles the cell.", "The dispersion's lines are in the reciprocal axes of the conventional cell, and run from Γ up to the wave that doubles the primitive cell. A point with * is interpolated, which is least sure for the lowest branches, and can make a real mode imaginary. At ζ = 0 the longitudinal modes have their shift for that direction.", "A negative frequency is an imaginary one.", "Wavevectors q are in the reciprocal axes of the conventional cell.", "The remaining notes are on the crystal's structure and ground state.", "r²SCAN can choose the wrong magnetic order, or give one to a crystal that really has none."], "caution": "Some of these results are doubtful; see the notes after them.", "values": {"has_imaginary_modes": true, "most_imaginary_frequency_cm-1": -34, "most_imaginary_at": "q = (1/2, 0, 1/2)", "highest_frequency_cm-1": 653, "optical_frequencies_at_gamma_cm-1": [73, 108, 112, 116, 153, 166, 188, 195, 218, 231, 275, 315, 318, 343, 345, 366, 371, 374, 404, 434, 452, 474, 496, 549, 604, 613, 633], "highest_longitudinal_frequency_at_gamma_cm-1": 649, "frequencies_at_zone_boundary_cm-1": {"q = (1/2, 0, 1/2)": [-34, 102, 111, 114, 129, 137, 147, 173, 179, 193, 196, 209, 226, 299, 301, 319, 335, 343, 354, 390, 405, 430, 457, 489, 497, 527, 552, 556, 598, 625], "q = (1/2, 0, 0)": [17, 97, 102, 122, 122, 137, 165, 167, 179, 181, 191, 232, 235, 253, 272, 313, 334, 358, 377, 399, 421, 429, 455, 485, 506, 527, 542, 563, 607, 609], "q = (0, 1/2, 1/2)": [22, 78, 92, 103, 107, 127, 135, 167, 169, 184, 186, 239, 241, 273, 295, 339, 343, 362, 374, 402, 404, 428, 443, 445, 489, 534, 568, 574, 588, 651], "q = (1/2, 1/2, 1/2)": [33, 96, 105, 110, 132, 148, 158, 165, 176, 179, 199, 224, 232, 279, 306, 322, 366, 368, 392, 415, 423, 425, 450, 470, 493, 520, 535, 548, 589, 615], "q = (0, 1/2, 0)": [41, 73, 75, 84, 108, 117, 132, 163, 164, 174, 204, 223, 238, 281, 281, 350, 353, 354, 381, 395, 416, 418, 421, 458, 494, 543, 566, 582, 591, 651], "q = (1/2, 1/2, 0)": [47, 87, 94, 117, 118, 149, 157, 167, 186, 188, 205, 223, 229, 270, 276, 330, 376, 392, 402, 406, 410, 434, 442, 493, 507, 507, 530, 543, 591, 607], "q = (0, 0, 1/2)": [50, 57, 72, 73, 76, 121, 136, 137, 170, 189, 206, 230, 241, 295, 309, 314, 327, 335, 367, 373, 398, 422, 442, 449, 491, 547, 572, 606, 606, 653]}, "dispersion_cm-1": {"(ζ, 0, 0)": {"ζ = 0": [0, 0, 0, 73, 108, 112, 117, 153, 175, 193, 195, 218, 231, 275, 318, 342, 345, 366, 371, 372, 404, 424, 452, 460, 491, 496, 549, 604, 613, 637], "ζ = 1/4*": [42, 60, 75, 110, 115, 130, 145, 150, 177, 192, 199, 210, 237, 285, 295, 305, 330, 359, 371, 398, 413, 429, 454, 479, 491, 509, 552, 588, 604, 627], "ζ = 1/2": [17, 97, 102, 122, 122, 137, 165, 167, 179, 181, 191, 232, 235, 253, 272, 313, 334, 358, 377, 399, 421, 429, 455, 485, 506, 527, 542, 563, 607, 609]}, "(0, ζ, 0)": {"ζ = 0": [0, 0, 0, 80, 108, 112, 116, 154, 167, 192, 195, 226, 231, 275, 315, 342, 345, 358, 371, 373, 386, 404, 452, 459, 476, 496, 598, 604, 613, 635], "ζ = 1/4*": [37, 40, 67, 90, 104, 112, 132, 142, 165, 182, 210, 223, 235, 273, 301, 346, 348, 360, 378, 385, 396, 413, 429, 466, 478, 515, 589, 593, 605, 642], "ζ = 1/2": [41, 73, 75, 84, 108, 117, 132, 163, 164, 174, 204, 223, 238, 281, 281, 350, 353, 354, 381, 395, 416, 418, 421, 458, 494, 543, 566, 582, 591, 651]}, "(0, 0, ζ)": {"ζ = 0": [0, 0, 0, 84, 108, 112, 116, 158, 171, 195, 205, 231, 233, 275, 316, 330, 345, 352, 371, 374, 385, 404, 436, 452, 496, 539, 562, 604, 613, 641], "ζ = 1/4*": [31, 38, 50, 85, 97, 100, 121, 168, 173, 180, 206, 231, 236, 282, 315, 327, 332, 348, 357, 378, 393, 414, 440, 450, 493, 544, 567, 603, 611, 647], "ζ = 1/2": [50, 57, 72, 73, 76, 121, 136, 137, 170, 189, 206, 230, 241, 295, 309, 314, 327, 335, 367, 373, 398, 422, 442, 449, 491, 547, 572, 606, 606, 653]}}, "density_of_states": {"bin_width_cm-1": 40, "percent_of_modes": [2, 3, 10, 8, 11, 8, 2, 5, 8, 8, 9, 4, 6, 4, 6, 4, 1], "percent_imaginary": 0.4}, "mean_frequency_cm-1": null, "zero_point_energy_meV_per_atom": null, "vibrational_entropy_J_per_K_mol_atoms": null, "isochoric_heat_capacity_J_per_K_mol_atoms": null}, "structure": {"cell": {"a": 3.682, "b": 5.452, "c": 6.823, "alpha": 91.61, "beta": 102.54, "gamma": 91.09}, "sites": [["Gd", "1a", 0, 0, 0], ["Gd", "2i", 0.3907, 0.4716, 0.728], ["Cu", "1b", 0, 0, 0.5], ["O", "2i", 0.1238, 0.796, 0.308], ["O", "2i", 0.1424, 0.2782, 0.3778], ["O", "2i", 0.4861, 0.7436, 0.9848]], "relaxed_in": "r²SCAN", "starting_structure": "a calculated one, made by putting other elements into a structure from the Materials Project or the Crystallography Open Database and relaxing it with the learned potential PET-OMat"}, "ground_state": {"method": "r²SCAN", "program": "our DFT code", "energy_above_hull_meV_per_atom": 14, "magnetic_order": "antiferromagnetic"}, "notes_on_the_results": {"notes": ["There are imaginary modes at 1 of the 12 wavevectors that were calculated. The lowest calculated mode is 34i cm⁻¹ at q = (1/2, 0, 1/2). It has 86% of its kinetic energy on Gd and 14% on O. Gd moves furthest. So the crystal would distort at 0 K, unless zero-point motion prevents it. Heat can make such a structure stable, which harmonic phonons can't show.", "The sums over the modes don't count as values, since they need every mode to be real. With every imaginary mode, which is 0.4% of all, taken as a real one of the same size, the sums over the zone give a mean frequency of 312 cm⁻¹, a zero-point energy of 58.1 meV per atom, and at 298 K an entropy of 22.7 and a heat capacity of 20.1 J/(K·mol of atoms). The lowest gap in the spectrum runs from 245 to 251 cm⁻¹.", "The forces are those of its calculated antiferromagnetic order at 0 K.", "The remaining notes are on the crystal's structure and ground state.", "At its size, the gap in r²SCAN is typically 20 to 40% too narrow, by our tests, and can be under half the real one."]}, "run_times": {"this_property": ["Our DFT code, r²SCAN single point, 211 runs (spin-polarised): from 62 s (20 atoms, 288 k-points) to 10 min (40 atoms, 144 k-points) on 16 vCPUs, summing to 14 h.", "Our DFT code, PBEsol single point (20 atoms, 36 k-points, spin-polarised): 20 s on 4 vCPUs (AMD EPYC).", "Our DFT code, PBEsol single point, 2 runs (20 atoms, spin-polarised): 27 s (150 k-points) and 34 s (192 k-points) on 16 vCPUs (AMD EPYC).", "Our DFT code, PBEsol relaxation (20 atoms, 72 k-points, spin-polarised, 6 steps): 24 s on 16 vCPUs (AMD EPYC).", "Our DFT code, PBEsol single point with band energies, 2 runs (20 atoms, 150 k-points, spin-polarised): 30 s (bands at 14 k-points) and 49 s (bands at 246 k-points) on 16 vCPUs.", "Our DFT code, PBEsol DFPT permittivity and Born charges with their ground state (20 atoms, 96 k-points, 384-point k-mesh for the field's response in a reduced basis, spin-polarised): 6.5 min on 32 vCPUs (AMD EPYC).", "phonopy, phonon spectrum and thermal properties from given force constants (10 atoms): 5 s on 4 vCPUs (Intel Xeon).", "phonopy, phonon density of states from given force constants (10 atoms): 2 s on 4 vCPUs (Intel Xeon).", "phonopy, phonon dispersion from given force constants (10 atoms): 1 s on 4 vCPUs (Intel Xeon).", "Together these used 226 vCPU-hours."]}}